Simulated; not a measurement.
{"property": "XPS core-level shifts at a defect", "host": "rutile GeO₂", "formula": "GeO2", "space_group": "P4_2/mnm", "defect": "Mo on a site of Ge", "symbol": "Mo_Ge(+2)", "charge": 2, "series": ["Core-level shifts of the host's atoms around a guest on a site of Ge in rutile GeO₂"], "method": "Every value is calculated by DFT, and not measured, in the plane-wave PAW program VASP 6.6.1. The cell has 144 sites, on a lattice from r²SCAN in our DFT code, with one mean-value k-point, a cutoff of 410 eV, a finer grid for the density than usual and the PAW files Ge_d_GW, Mo_sv and O. The start is the lowest state of this charge in an earlier search of many sites, shapes and spins, in r²SCAN and HSE06. Its relaxation is in the meta-GGA r²SCAN, as a closed shell. That state's bonds, charges and core levels are used to choose at most three atoms, within 5.5 Å of the defect. On that structure, r²SCAN, the screened hybrid HSE06 and the GGA PBEsol give each one's binding energy as the difference of two total energies (ΔSCF), without and with a whole core hole. Its electron leaves the cell, the valence electrons relax, and the atoms and the other core electrons are held. The hole has no spin, and there is no spin–orbit coupling. Such an energy holds a constant of the PAW file, so only its shift is given, from a reference in the same supercell. Our own code aligns each cell with the perfect one by its far atoms' core levels, and takes out the potential of a charged defect's images, as Kumagai and Oba's point charges (Phys. Rev. B 89, 195205) in the crystal's calculated static permittivity. Bader charges are from critic2, with the smooth valence density summed in the whole density's basins, so they can differ from all-electron ones. The warm-ups start from neutral atoms' density, which in a charged cell draws a harmless warning from VASP's mixer (BRMIX).", "definitions": "A positive shift is to a higher binding energy. It's that between two peaks of one sample, with one Fermi level, in the limit of few defects. A defect that moves the Fermi level also moves all the peaks together, which isn't counted. A charged defect's own potential is counted, with no screening by free carriers or by a nearby defect of the other sign. The initial-state part is from the Kohn–Sham core level in the ground state, and the screening part is the rest, which is negative where the electrons screen the hole better than at the reference. The final state is the one that an SCF with a closed shell reached, and there are no satellites, widths or intensities. Few atoms lie beside a dilute defect, so a shift doesn't show that its peak could be seen. A small v is a vacancy.", "lab_check": "This method missed its lab check, whose mark was a mean miss of 25%. On 36 shifts of a host's atom with one or two known bonds changed, r²SCAN's mean miss was 0.63 eV, or 56% of the measured shifts' mean size (59% in HSE06 and 52% in PBEsol). Of the 34 that were measured at 0.3 eV or more, it gave 33 the right sign and 1 almost no shift, but it gave the smaller shift of Si–H in silicon the wrong sign. All are lines of O, C, Si, Ge or As, so no metal's line was checked, and none was measured at a lone defect in a bulk crystal. They are of the same bond at a surface, at an interface or in a film, where its strain, screening and charge differ. Our shift was too large in 13 of the 14 where our defect was charged (mostly O–H), and too small in 15 of the 22 where it was neutral. On 6 shifts between two forms of a guest, mostly in heavily doped or implanted samples, r²SCAN's mean miss was 2.55 eV (89%), with every sign right. Most of that miss is from two shifts in SiO₂ between forms of opposite charge, which it made about 2.5 times too large.", "known_error": "In our tests in r²SCAN, a cell about twice as large moved 35 shifts at 16 charged defects by a mean 0.02 eV (1.5% of their mean size) and at most 0.08, and 12 shifts at 6 neutral ones by a mean 0.04 eV (6%) and at most 0.15, at a deep defect in silicon. A cutoff of 600 eV with harder PAW files for the light elements moved 20 shifts by a mean 0.01 eV (0.7%). Like atoms' core levels in the perfect cells differ by up to 0.04 eV, and mostly by under 0.01, so a shift of under 0.1 eV means little. Searching 47 defects again, with three times the random moves, found a state that was over 0.1 eV lower at 5 of their 154 stable charges (3%), all in oxides.", "notes": ["Mo's own line isn't given, as this defect is the reference for Mo's other forms in this crystal."], "lines": [{"line": "O 1s", "atom": "O2", "which": "the O whose bonds the defect changes most, or one of several such, which is on or near a site of its own, 1.8 Å from the nearest part of the defect", "neighbours_in_r²SCAN": "1 Mo at 1.85 Å and 2 Ge at 1.94 to 2.04 Å", "Bader_charge_in_r²SCAN_e": -1.11, "against": "the line of O in the perfect crystal", "note": "With the hole the lowest empty level lies only 0.04 eV in r²SCAN and 0.02 eV in PBEsol above the highest filled one, at this k-point, and the far atoms feel only part of the charge that they do of a hole in the perfect crystal (61% in PBEsol). So some charge may have fallen towards that hole, or another final state may lie close by, and this shift is less sure.", "shift_eV": {"r²SCAN": 1.06, "HSE06": 1.18, "PBEsol": 0.96}, "agreement_between_methods": "The three methods agree on the sign. They span 0.22 eV, or 21% of their mean size.", "parts_in_r²SCAN_eV": {"initial_state": 1.79, "screening": -0.73}, "alignment_and_images_included_in_r²SCAN_eV": 0.63, "reference_sites_in_r²SCAN": [{"neighbours": "3 Ge at 1.88 to 1.91 Å", "Bader_charge_e": -1.29}]}, {"line": "Ge 2p", "atom": "Ge9", "which": "of the Ge at and around the defect, the one with the largest initial-state shift, which is on or near a site of its own, 3.0 Å from the nearest part of the defect", "neighbours_in_r²SCAN": "6 O at 1.82 to 1.94 Å", "Bader_charge_in_r²SCAN_e": 2.59, "against": "the line of Ge in the perfect crystal", "note": "With the hole the lowest empty level lies only 0.12 eV in PBEsol above the highest filled one, at this k-point. So some charge may have fallen towards that hole, or another final state may lie close by, and this shift is less sure.", "shift_eV": {"r²SCAN": 0.78, "HSE06": 0.82, "PBEsol": 0.74}, "agreement_between_methods": "The three methods agree on the sign. They span 0.08 eV, or 10% of their mean size.", "parts_in_r²SCAN_eV": {"initial_state": 0.87, "screening": -0.09}, "alignment_and_images_included_in_r²SCAN_eV": 0.61, "reference_sites_in_r²SCAN": [{"neighbours": "6 O at 1.88 to 1.91 Å", "Bader_charge_e": 2.58}]}], "structure_in_r²SCAN": {"shape": "One Mo lies on a 6-fold site of Ge, with 6 O at 1.85 to 1.95 Å.", "largest_force_eV_per_Å": 0.03, "triplet_above_the_closed_shell_at_this_structure_and_k_point_eV": 1.24, "nearest_and_most_shifted_atoms": {"columns": "atom, x, y and z (Å from the defect's middle), Bader charge (e), and initial-state shift (eV; Ge 2p and O 1s) from its own site in the perfect crystal, or for one of the defect's own atoms from its reference", "rows": ["Mo1 0.000 0.000 0.000 +2.90 –", "O2 -0.775 -0.774 1.485 -1.11 +1.79", "O3 -0.774 -0.775 -1.485 -1.11 +1.79", "O4 -1.297 1.420 0.000 -1.18 +1.35", "O5 1.420 -1.297 0.000 -1.18 +1.35", "O6 0.945 0.944 1.420 -1.18 +1.25", "O7 0.945 0.944 -1.420 -1.18 +1.25", "Ge8 0.113 0.112 -2.961 +2.59 +0.87", "Ge9 0.113 0.113 2.961 +2.59 +0.87", "O10 -1.270 -2.963 0.000 -1.28 +0.72", "O11 -2.963 -1.270 0.000 -1.28 +0.72", "O12 -1.250 1.421 -2.861 -1.27 +0.68", "O13 1.421 -1.250 -2.861 -1.27 +0.68", "O14 1.421 -1.250 2.861 -1.27 +0.68", "O15 -1.250 1.421 2.861 -1.27 +0.68", "O16 1.428 3.138 0.000 -1.29 +0.49"]}, "primitive_cell_Å": ["0.0000 0.0000 2.8701", "4.4116 0.0000 0.0000", "0.0000 4.4116 0.0000"], "supercell_matrix": [[3, 0, 2], [-3, 2, 0], [-3, 0, 2]], "nearest_image_Å": 12.3}, "run_times": ["r²SCAN relaxation in VASP, with core levels and a triplet's single point (144 atoms): 1,138 s on 16 vCPUs (AMD EPYC).", "r²SCAN relaxation of the perfect cell in VASP, with core levels (144 atoms): 446 s on 16 vCPUs (AMD EPYC).", "r²SCAN single point in VASP, and its Bader charges in critic2, 2 runs (144 atoms): 409 to 471 s each on 16 vCPUs (AMD EPYC).", "r²SCAN single points without a core hole and with each, in VASP, from a semilocal warm-up, 3 runs (144 atoms): 334 to 1,824 s each on 16 vCPUs (AMD EPYC, Intel Xeon).", "HSE06 single point without a core hole, in VASP, from a semilocal warm-up, 2 runs (144 atoms): 1,224 to 1,291 s each on 16 vCPUs (AMD EPYC).", "HSE06 single point with a core hole, in VASP, from a semilocal warm-up, 4 runs (144 atoms): 765 to 1,918 s each on 16 vCPUs (AMD EPYC, Intel Xeon).", "PBEsol single points without a core hole and with each, in VASP, from a semilocal warm-up, 3 runs (144 atoms): 226 to 1,331 s each on 16 vCPUs (AMD EPYC).", "PBEsol single point without a core hole, in VASP, from a semilocal warm-up (144 atoms): 263 s on 16 vCPUs (AMD EPYC)."]}